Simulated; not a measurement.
{"formula": "ZrNi2Si2", "space_group": "I4/mmm", "property": "Raman spectrum", "method": {"name": "harmonic modes at Γ, from force constants by perturbation theory in r²SCAN", "program": "The DFT code, with our own scripts for the modes and their symmetries", "known_error": "In our tests on 8 metals, half of 23 measured Raman lines were met within 2.1%, but three were 13 to 15% off."}, "notes": ["Only a few kinds of bond are examined in naming a mode's motion, so it may also stretch others.", "The lines' areas aren't calculated.", "The k-points can move a metal's low modes far: in our tests a denser mesh raised one by half in one metal, and made a large imaginary one real in another."], "caution": "Some of these results are doubtful; see the notes after them.", "values": {"lines_allowed_by_symmetry": 4, "strongest_line_cm-1": null, "strongest_line_percent_of_area": null, "strongest_line_efficiency_1e-9_per_cm_per_sr": null, "total_efficiency_1e-9_per_cm_per_sr": null, "lines": [{"frequency_cm-1": 179, "symmetry": "B1g", "kinetic_energy_and_motion": "Ni 100%"}, {"frequency_cm-1": 192, "symmetry": "Eg", "kinetic_energy_and_motion": "Ni 73%, Si 27%"}, {"frequency_cm-1": 389, "symmetry": "Eg", "kinetic_energy_and_motion": "Si 73%, Ni 27%; stretches Ni–Si"}, {"frequency_cm-1": 492, "symmetry": "A1g", "kinetic_energy_and_motion": "Si 100%; stretches Si–Si and Ni–Si"}], "optical_modes_by_where_symmetry_allows_them": {"Raman": "A1g + B1g + 2Eg", "infrared": "2A2u + 2Eu"}}, "structure": {"cell": {"a": 3.752, "c": 9.636}, "sites": [["Zr", "2a", 0, 0, 0], ["Ni", "4d", 0, 0.5, 0.25], ["Si", "4e", 0, 0, 0.3792]], "relaxed_in": "r²SCAN", "starting_structure": "a measured one from the Crystallography Open Database"}, "ground_state": {"method": "r²SCAN", "program": "dft", "energy_above_hull_meV_per_atom": 0, "magnetic_order": "none"}, "notes_on_the_results": {"notes": ["In r²SCAN the crystal has no gap, so any laser would be in resonance.", "A separate calculation of its harmonic spectrum, by frozen waves, found no imaginary mode at its own wavevectors."]}, "run_times": {"this_property": ["r²SCAN DFPT Γ-point phonons with their ground state (5 atoms, 1,600 k-points): 2.7 min on 16 vCPUs (AMD EPYC)."]}}